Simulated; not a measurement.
{"formula": "MgHg3Se4", "space_group": "P-43m", "property": "point defect", "of": {"defect": "F on Se's site"}, "method": {"name": "r²SCAN+rVV10 supercell at one k-point, searched from several starting structures in PBEsol, corrected for its size, and set against HSE06's band edges", "program": "VASP 6.6.1, with our DFT code for the band edges and the permittivity, and pydefect 0.10.1 for the correction"}, "notes": ["F₂ is taken as no richer than at 1000 K and 1 bar, and all else is at 0 K.", "The remaining notes are on the crystal's structure and ground state.", "The ground state's two gaps alone don't show whether spin–orbit coupling has inverted the bands."], "caution": "Some of these results are doubtful; see the notes after them.", "values": {"host_band_gap_eV": 0.77, "stable_charges": [1, 0], "transition_levels": [{"charges": "+1/0", "above_valence_band_eV": 0.76, "below_conduction_band_eV": 0.0, "kind": "shallow donor"}], "formation_energy_with_fermi_level_at_valence_band_top_eV": {"+1": 0.89, "0": 1.65, "-1": 2.97}, "formation_energy_with_fermi_level_in_mid_gap_eV": 1.27, "growth_for_these_energies": {"favours_the_defect": "most", "chemical_potentials_from_elements_at_0_K_eV": {"F": -4.59, "Se": -0.51}, "in_equilibrium_with": ["the phases into which the crystal would decompose, in its place", "elemental Hg", "solid HgSe from the Materials Project", "solid MgSe from the Materials Project", "solid MgF₂ from the Materials Project"]}}, "structure": {"cell": {"a": 6.089}, "sites": [["Mg", "1a", 0, 0, 0], ["Hg", "3c", 0, 0.5, 0.5], ["Se", "4e", 0.2437, 0.2437, 0.2437]], "relaxed_in": "r²SCAN+rVV10", "starting_structure": "a calculated one, made by putting other elements into a structure from the Materials Project or the Crystallography Open Database and relaxing it with the learned potential PET-OMat"}, "ground_state": {"method": "r²SCAN+rVV10", "program": "our DFT code", "energy_above_hull_meV_per_atom": 37, "magnetic_order": "none"}, "notes_on_the_results": {"notes": ["Charges from +1 to −1 were calculated, in a supercell of 48 atoms whose images lie 10.5 Å apart. There, at one mean-value k-point, away from Γ, VASP relaxed twelve defect structures with PBEsol, and then, with r²SCAN+rVV10, the best at each charge that the defect held. A relaxation stops, often at its first step in the second functional, once it is predicted to gain under 4 meV more in the first or 8 meV in the second, and that gain is counted. One that runs out of steps may have up to 50 meV left. The size correction (after Kumagai and Oba) uses a static permittivity of 18.2, from our DFT code's perturbation theory with r²SCAN. That functional gives this crystal a direct gap of only 0.33 eV, so the permittivity is a rough one, from a coarse k-mesh that avoids the points of high symmetry.", "Aligned by the mean electrostatic potential, HSE06's valence-band top lies 0.25 eV below r²SCAN+rVV10's, and its conduction-band bottom 0.23 eV above r²SCAN+rVV10's, whose gap is 0.28 eV with the supercell's settings. These values leave out spin–orbit coupling, which narrows the ground state's gap by 0.10 eV. Unless it is said below, a deep level stays put while those edges move, so its depth changes by that edge's shift.", "The level (+1/0) is shallow: no deeper state of its electron was found by a search that began in PBEsol, and a hydrogen-like model with a calculated band mass of 0.072 free-electron masses binds it by under 0.01 eV. No negative state was found to be stable in the gap (though the crossing (+1/−1) lies only 0.27 eV inside the conduction band).", "At a charge of +1, it has 1 Mg at 1.82 Å, where Se had 1 Mg at 2.57 Å and 3 Hg at 2.66 Å (of which 3 Hg are now 2.98 to 3.43 Å away), and lies 0.4 Å off the site.", "At a charge of −1 it or the atoms near it can rearrange, but the best such structure that was found misses being stable by 0.55 eV where it comes nearest: it has 1 Mg at 1.83 Å and 1 Hg at 2.52 Å, where Se had 1 Mg at 2.57 Å and 3 Hg at 2.66 Å (of which 2 Hg are now 3.03 to 3.07 Å away), and lies 1.4 Å off the site, and 2 Hg atoms have moved 0.8 to 0.9 Å towards the defect's site.", "These energies put the crystal 37 meV per atom above its competing phases of other formulas, so it is taken as level with them, which narrows the chemical potentials' range or fixes them.", "With so narrow a gap in r²SCAN the bands are far from parabolic, so the band mass is rough, and so is a shallow level's depth. Only the nearest neighbours are listed, so longer bonds may be left out.", "Another form of this crystal is 1 meV per atom lower, so this one may be unstable to a distortion that this supercell can't hold.", "The remaining notes are on the crystal's structure and ground state.", "In r²SCAN+rVV10, a gap as narrow as this crystal's is often half the real one, or less."], "on_the_method": {"known_error": "Twenty donors' levels were 0.15 eV from measured ones on average, but the seven deeper than 0.1 eV were 0.4 off and the worst 1.4; formation energies were 0.5 eV off for Schottky and Frenkel pairs, nearly all in halides, and a like calculation of neutral oxygen vacancies was 0.8 eV off."}}, "run_times": {"this_property": ["Our DFT code, r²SCAN single point, 2 runs (8 atoms): 5 s (54 k-points) and 7 s (256 k-points) on 4 vCPUs (AMD EPYC).", "Our DFT code, r²SCAN single point with band energies, 3 runs (8 atoms, 5×5×5 k-mesh): from 6 s (bands at 2 k-points) to 10 s (bands at 36 k-points) on 4 vCPUs (AMD EPYC), summing to 25 s.", "Our DFT code, HSE06 single point with band energies (8 atoms, 5×5×5 k-mesh, bands at 1 k-point): 47 s on 16 vCPUs (AMD EPYC).", "Our DFT code, r²SCAN single point with band energies (8 atoms, 5×5×5 k-mesh, bands at 4 k-points): 7 s on 4 vCPUs (AMD EPYC).", "Our DFT code, r²SCAN DFPT permittivity and Born charges with their ground state (8 atoms, 32 k-points): 3.6 min on 4 vCPUs (AMD EPYC).", "Our DFT code, r²SCAN DFPT Γ-point phonons with their ground state (8 atoms, 32 k-points): 11 min on 4 vCPUs (AMD EPYC).", "pydefect, finite-size charge corrections, 14 runs: 2 to 3 s each on 4 vCPUs (AMD EPYC), summing to 37 s.", "Its runs, timed or not, include those on the perfect crystal, and any on an element, but not those behind its hull of competing phases."]}}